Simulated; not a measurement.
{"formula": "LiCu3TiSe4", "space_group": "P-43m", "property": "band gap under pressure", "method": {"name": "r²SCAN, from cells of slightly less and more volume with the shape and atoms relaxed, at 0 K", "program": "dft", "known_error": "In our tests of r²SCAN on nine mostly stiff crystals without moments, the gap's dE/d ln V was on average 1.0 eV from the measured one and its dE/dP 7 meV per GPa, though a soft crystal's error per GPa can be many times that."}, "notes": ["The remaining notes are on the crystal's structure and ground state.", "r²SCAN puts Cu's and Ag's filled d levels too high, so such a compound's gap is typically 0.6 to 1.1 eV too narrow, and can close."], "caution": "Some of these results are doubtful; see the notes after them.", "structure": {"cell": {"a": 5.707}, "sites": [["Li", "1a", 0, 0, 0], ["Cu", "3c", 0, 0.5, 0.5], ["Ti", "1b", 0.5, 0.5, 0.5], ["Se", "4e", 0.2572, 0.2572, 0.2572]], "relaxed_in": "r²SCAN", "starting_structure": "a calculated one, made by putting other elements into a structure from the Materials Project or the Crystallography Open Database and relaxing it with the learned potential PET-OMat"}, "values": {"gap_slope_with_pressure_meV_per_GPa": 1.6, "gap_slope_with_log_volume_eV": -0.08, "least_direct_gap_slope_with_log_volume_eV": -0.56, "hydrostatic_bulk_modulus_GPa": 49.1}, "ground_state": {"method": "r²SCAN", "program": "dft", "energy_above_hull_meV_per_atom": 0, "band_gap_eV": 1.47, "magnetic_order": "none"}, "notes_on_the_results": {"notes": ["With 2% less and more volume (steps of 0.02 in ln V), and the shape and atoms relaxed, the pressure changes by +1.03 and −0.94 GPa, which is a bulk modulus of 49.1 GPa.", "The r²SCAN gap changes by +1 meV when squeezed and by −2 meV when stretched, so dE/d ln V is −0.08 eV and dE/dP is 1.6 meV per GPa.", "The least direct gap changes by +11 meV when squeezed and by −12 meV when stretched, so its dE/d ln V is −0.56 eV and its dE/dP is 11.4 meV per GPa.", "A slope of under 1 eV in the volume is within the method's error, so even its sign is unsure."]}, "run_times": {"this_property": ["r²SCAN relaxation in a fixed cell, 3 runs (9 atoms, 256 k-points): from 24 s (1 step) to 51 s (3 steps) on 4 vCPUs (Intel Xeon), summing to 2.0 min.", "r²SCAN single point with band energies, 3 runs (9 atoms, 54 k-points, bands at 27 k-points): 18 to 23 s each on 4 vCPUs (Intel Xeon), summing to 63 s.", "Together these used 12 vCPU-minutes."]}}